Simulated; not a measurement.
{"material": "BiAlO₃/La₀.₅Bi₀.₅Al₀.₂₅Ga₀.₇₅O₃ on La₀.₅Bi₀.₅Al₀.₂₅Ga₀.₇₅O₃(001)", "family": "junctions of perovskite oxides", "design": {"substrate": "La0.5Bi0.5Al0.25Ga0.75O3", "face": "001", "first": "BiAlO3", "second": "La0.5Bi0.5Al0.25Ga0.75O3"}, "junction": "BiAlO₃/La₀.₅Bi₀.₅Al₀.₂₅Ga₀.₇₅O₃ on La₀.₅Bi₀.₅Al₀.₂₅Ga₀.₇₅O₃(001)", "structure": "perovskite", "substrate": "La₀.₅Bi₀.₅Al₀.₂₅Ga₀.₇₅O₃", "face": "(001)", "method": {"program": "dft", "version": "0.2.0 for most permittivities and relaxations of superlattices", "settings": "PAW at 520 eV. Each layer is relaxed in r²SCAN as a strained bulk crystal. Its band edges are those of a dielectric-dependent hybrid, which is PBE0 with its share of exact exchange set once to the inverse of the layer's electronic permittivity in r²SCAN. r²SCAN adds the shifts from a finer k-mesh and from spin–orbit coupling. The potentials at the atoms of an r²SCAN superlattice line up the two layers, whose middles are held while the interfaces relax, and the barriers are the mean of its two interfaces'."}, "check_against_measurements": {"summary": "The barrier for holes was compared with five measured junctions (Schafranek et al., 2011; Treske et al., 2015; Baniecki et al., 2017; Kim et al., 2019; Hoffmann et al., 2026), which are too few for a verdict. Two of the five are photoemission values that their authors think 0.3 and 0.4 eV too small, and two more junctions were left out since laboratories disagree. Its mean error was 0.58 eV in a value, more than the measured values' mean size of 0.34 eV, and 0.43 eV in a change between two junctions, which beats predicting no change (0.73 eV) only through one of the five. Two barriers calculated as 1.1 eV were measured as 0.16 and 0.30 eV, and one calculated as −0.54 eV as 0.15 eV. HSE06, which hadn't been chosen beforehand, did better on the same five, with 0.37 eV in a value and 0.16 eV in a change. The barrier for electrons did worse than predicting no change, with a mean error of 1.2 eV on six junctions, whose values were derived from valence offsets and gaps, or from tunnelling fits that their authors call underestimates (Kim et al., 2017 and 2019; Cho et al., 2021). Alloys and the gaps are unchecked.", "properties": {"barrier for holes": {"bar": "missed, with too few cases, an error in a change of 0.43 eV, against a bar of 0.35 and 0.73 for predicting no change, and an error in a value of 0.58 eV, against a bar of 0.17", "least_change_taken_as_resolved": "0.75 eV"}}, "failed": {"barrier for electrons": "an error in a change of 0.83 eV, against a bar of 0.13 and 0.27 for predicting no change"}}, "warnings": "An alloy is one small ordered cell, the interfaces are undoped, and the atoms don't vibrate. Whether a layer could be grown, or would relax its strain, separate or take another structure, is untested. Each bulk layer keeps a centre of inversion, so a ferroelectric is calculated unpolarised. The superlattice's free planes can polarise. In five junctions with a titanate, barring their moves in the plane changed the r²SCAN line-up by up to 0.05 eV. Relaxed in the DFT code's r²SCAN, eleven alloys' lattice constants lay from 0.1% below to 0.8% above the interpolated ones, so an alloy's strains can be out by that much. Two B cations in equal amounts are in rock-salt order, whose gap may be far from a random alloy's. The layers share an AO plane at one interface and a BO₂ plane at the other, and the barriers are the mean of the two. Those planes leave no charge even where the cations' valences differ, so any electron gas is left out.", "definitions": "The barrier for electrons is the second layer's conduction edge less the first's, and that for holes is the first's valence edge less the second's. Of the four methods, the last is the result, and the only one that the check against measurements speaks of. The substrate only sets the lattice in the plane. Strain is positive under tension, against a lattice that in an alloy is interpolated linearly between calculated ones.", "barriers_from_the_first_layer_into_the_second_eV": {"r²SCAN": {"electrons": 0.933, "holes": 0.167}, "HSE06": {"electrons": 1.074, "holes": 0.181}, "dielectric-dependent hybrid": {"electrons": 1.097, "holes": 0.277}, "that hybrid with spin–orbit coupling": {"electrons": 0.875, "holes": 0.243}}, "calculated_alignment": "straddling (type I)", "layers": [{"material": "BiAlO₃", "is_an_ordered_model_of_an_alloy": false, "strains_along_the_cell_vectors_in_the_plane_percent": [2.09, 2.09], "principal_strains_in_the_plane_percent": [2.09, 2.09], "strain_along_the_growth_percent": -1.15, "mean_bonds_A": {"Al–O": 1.933}, "mean_B_O_B_angles_degrees": {"in the plane": 164.3, "across the plane": 159.8}, "electronic_permittivity_r2scan": 5.74, "share_of_exact_exchange": 0.174, "orbitals_of_the_edges_r2scan": {"valence": {"O 2s": 0.005, "O 2p": 0.836, "Al 3p": 0.007, "Bi 6s": 0.128, "Bi 6p": 0.023}, "conduction": {"O 2s": 0.123, "O 2p": 0.08, "Al 3s": 0.012, "Bi 6p": 0.784}}, "gap_eV": {"r²SCAN": 2.512, "HSE06": 3.149, "dielectric-dependent hybrid": 3.29, "that hybrid with spin–orbit coupling": 2.871}, "structure_before_relaxing_A": {"symbols": ["O", "O", "O", "O", "O", "O", "O", "O", "O", "O", "O", "O", "Al", "Al", "Al", "Al", "Bi", "Bi", "Bi", "Bi"], "cell": [[5.462, 0.0, 0.0], [0.0, 5.462, 0.0], [0.0, 0.0, 7.471541]], "positions": [[1.22895, 1.50205, -0.186814], [3.95995, 1.22895, 0.186814], [1.50205, 4.23305, -0.186814], [4.23305, 3.95995, 0.186814], [0.273062, 0.0, 1.867885], [2.457938, 2.731, 1.867885], [1.22895, 1.50205, 3.922585], [3.95995, 1.22895, 3.548956], [1.50205, 4.23305, 3.922585], [4.23305, 3.95995, 3.548956], [-0.273062, 0.0, 5.603656], [3.004062, 2.731, 5.603656], [0.0, 0.0, 0.0], [2.731, 2.731, 0.0], [0.0, 0.0, 3.735771], [2.731, 2.731, 3.735771], [2.731, 0.0, 1.867885], [0.0, 2.731, 1.867885], [2.731, 0.0, 5.603656], [0.0, 2.731, 5.603656]]}, "structure_after_relaxing_A": {"symbols": ["O", "O", "O", "O", "O", "O", "O", "O", "O", "O", "O", "O", "Al", "Al", "Al", "Al", "Bi", "Bi", "Bi", "Bi"], "cell": [[5.462, 0.0, 0.0], [0.0, 5.462, 0.0], [0.0, 0.0, 7.477916]], "positions": [[1.40569, 1.326698, 7.217019], [4.13669, 1.404302, 0.260897], [1.32531, 4.057698, 7.217019], [4.05631, 4.135302, 0.260897], [0.305846, 0.131557, 1.869479], [2.425154, 2.862557, 1.869479], [1.40569, 1.326698, 3.999855], [4.13669, 1.404302, 3.478061], [1.32531, 4.057698, 3.999855], [4.05631, 4.135302, 3.478061], [5.156154, -0.131557, 5.608437], [3.036846, 2.599443, 5.608437], [0.0, 0.0, 0.0], [2.731, 2.731, 0.0], [-0.0, 0.0, 3.738958], [2.731, 2.731, 3.738958], [2.821268, -0.293272, 1.869479], [-0.090268, 2.437728, 1.869479], [2.640732, 0.293272, 5.608437], [0.090268, 3.024272, 5.608437]]}}, {"material": "La₀.₅Bi₀.₅Al₀.₂₅Ga₀.₇₅O₃", "is_an_ordered_model_of_an_alloy": true, "strains_along_the_cell_vectors_in_the_plane_percent": [0.0, 0.0], "principal_strains_in_the_plane_percent": [0.0, 0.0], "strain_along_the_growth_percent": 0.41, "mean_bonds_A": {"Al–O": 1.922, "Ga–O": 1.983}, "mean_B_O_B_angles_degrees": {"in the plane": 157.8, "across the plane": 161.1}, "electronic_permittivity_r2scan": 5.22, "share_of_exact_exchange": 0.192, "orbitals_of_the_edges_r2scan": {"valence": {"O 2p": 0.911, "Bi 6s": 0.069}, "conduction": {"O 2s": 0.08, "O 2p": 0.09, "Al 3p": 0.006, "Ga 4p": 0.007, "La 5d": 0.063, "La 4f": 0.089, "Bi 6p": 0.66}}, "gap_eV": {"r²SCAN": 3.613, "HSE06": 4.403, "dielectric-dependent hybrid": 4.664, "that hybrid with spin–orbit coupling": 3.99}, "structure_before_relaxing_A": {"symbols": ["O", "O", "O", "O", "O", "O", "O", "O", "O", "O", "O", "O", "Al", "Ga", "Ga", "Ga", "La", "Bi", "La", "Bi"], "cell": [[5.462, 0.0, 0.0], [0.0, 5.462, 0.0], [0.0, 0.0, 7.724]], "positions": [[1.22895, 1.50205, -0.193111], [3.95995, 1.22895, 0.193111], [1.50205, 4.23305, -0.193111], [4.23305, 3.95995, 0.193111], [0.273085, 0.0, 1.931], [2.457915, 2.731, 1.931], [1.50205, 1.22895, 4.055111], [4.23305, 1.50205, 3.668889], [1.22895, 3.95995, 4.055111], [3.95995, 4.23305, 3.668889], [-0.273085, 0.0, 5.793], [3.004085, 2.731, 5.793], [0.0, 0.0, 0.0], [2.731, 2.731, 0.0], [0.0, 0.0, 3.862], [2.731, 2.731, 3.862], [2.731, 0.0, 1.931], [0.0, 2.731, 1.931], [2.731, 0.0, 5.793], [0.0, 2.731, 5.793]]}, "structure_after_relaxing_A": {"symbols": ["O", "O", "O", "O", "O", "O", "O", "O", "O", "O", "O", "O", "Al", "Ga", "Ga", "Ga", "La", "Bi", "La", "Bi"], "cell": [[5.462, 0.0, 0.0], [0.0, 5.462, 0.0], [0.051658, -0.098212, 7.756004]], "positions": [[1.201555, 1.431534, 7.521423], [3.904656, 1.120804, 0.021294], [1.609002, 4.242984, 7.734711], [4.312103, 3.932254, 0.234581], [0.191409, 0.234623, 1.896233], [2.457462, 2.542532, 1.934901], [1.670231, 1.033279, 4.070502], [4.412561, 1.60176, 3.855047], [1.101098, 3.762028, 3.900957], [3.843427, 4.330509, 3.685503], [5.32225, -0.332835, 5.859772], [3.056197, 2.821256, 5.821104], [0.0, 0.0, 0.0], [2.731, 2.731, 0.0], [0.025829, -0.049106, 3.878002], [2.756829, 2.681894, 3.878002], [2.752274, -0.038088, 1.894755], [0.137194, 2.549951, 1.941506], [2.761384, -0.060124, 5.861249], [-0.085535, 2.813837, 5.814498]]}}], "superlattice": {"thicknesses_A": {"BiAlO₃": 20.6, "La₀.₅Bi₀.₅Al₀.₂₅Ga₀.₇₅O₃": 25.2}, "atoms_held": [1, 3, 6, 8, 11, 14, 17, 20, 23, 26, 29, 31, 34, 36, 39, 42, 45, 48, 51, 53, 56, 59, 63, 66, 70, 73, 76, 79, 82, 85, 89, 92, 95, 98, 102, 105, 108, 111, 115, 118], "structure_before_relaxing_A": {"symbols": ["O", "O", "O", "O", "O", "O", "O", "O", "O", "O", "O", "O", "O", "O", "O", "O", "O", "O", "O", "O", "O", "O", "O", "O", "O", "O", "O", "O", "O", "O", "O", "O", "O", "Al", "Al", "Al", "Al", "Al", "Al", "Al", "Al", "Al", "Al", "Al", "Bi", "Bi", "Bi", "Bi", "Bi", "Bi", "Bi", "Bi", "Bi", "Bi", "Bi", "O", "O", "O", "O", "O", "O", "O", "O", "O", "O", "O", "O", "O", "O", "O", "O", "O", "O", "O", "O", "O", "O", "O", "O", "O", "O", "O", "O", "O", "O", "O", "O", "O", "O", "O", "O", "O", "O", "O", "Al", "Al", "Al", "Ga", "Ga", "Ga", "Ga", "Ga", "Ga", "Ga", "Ga", "Ga", "Ga", "La", "La", "La", "Bi", "Bi", "Bi", "La", "La", "La", "La", "Bi", "Bi", "Bi"], "cell": [[5.462, 0.0, 0.0], [0.0, 5.462, 0.0], [0.167888, -0.319189, 45.771282]], "positions": [[1.573579, 1.007509, 45.510385], [1.40569, 1.326698, 7.217019], [1.40569, 1.326698, 14.694935], [4.13669, 1.404302, 7.738813], [4.13669, 1.404302, 15.216729], [1.493198, 3.738509, 45.510385], [1.32531, 4.057698, 7.217019], [1.32531, 4.057698, 14.694935], [4.05631, 4.135302, 7.738813], [4.05631, 4.135302, 15.216729], [0.305846, 0.131557, 1.869479], [0.305846, 0.131557, 9.347395], [0.305846, 0.131557, 16.825311], [2.425154, 2.862557, 1.869479], [2.425154, 2.862557, 9.347395], [2.425154, 2.862557, 16.825311], [1.40569, 1.326698, 3.999855], [1.40569, 1.326698, 11.477771], [1.40569, 1.326698, 18.955687], [4.13669, 1.404302, 3.478061], [4.13669, 1.404302, 10.955977], [4.13669, 1.404302, 18.433893], [1.32531, 4.057698, 3.999855], [1.32531, 4.057698, 11.477771], [1.32531, 4.057698, 18.955687], [4.05631, 4.135302, 3.478061], [4.05631, 4.135302, 10.955977], [4.05631, 4.135302, 18.433893], [5.156154, 5.330443, 5.608437], [5.156154, 5.330443, 13.086353], [3.036846, 2.599443, 5.608437], [3.036846, 2.599443, 13.086353], [3.036846, 2.599443, 20.564269], [-0.0, -0.0, -0.0], [5.462, -0.0, 7.477916], [5.462, -0.0, 14.955832], [2.731, 2.731, 7.477916], [2.731, 2.731, 14.955832], [5.462, -0.0, 3.738958], [5.462, -0.0, 11.216874], [5.462, -0.0, 18.69479], [2.731, 2.731, 3.738958], [2.731, 2.731, 11.216874], [2.731, 2.731, 18.69479], [2.821268, 5.168728, 1.869479], [2.821268, 5.168728, 9.347395], [2.821268, 5.168728, 16.825311], [5.371732, 2.437728, 1.869479], [5.371732, 2.437728, 9.347395], [5.371732, 2.437728, 16.825311], [2.640732, 0.293272, 5.608437], [2.640732, 0.293272, 13.086353], [0.090268, 3.024272, 5.608437], [0.090268, 3.024272, 13.086353], [0.090268, 3.024272, 20.564269], [1.162811, 1.505193, 22.268689], [1.214469, 1.406981, 30.024693], [1.266127, 1.308769, 37.780697], [3.91757, 1.096251, 22.524564], [3.969228, 0.998039, 30.280568], [4.020886, 0.899827, 38.036572], [3.904656, 1.120804, 0.021294], [1.570258, 4.316643, 22.481977], [1.621916, 4.218431, 30.237981], [1.673574, 4.120219, 37.993985], [4.325017, 3.907701, 22.737851], [4.376675, 3.809489, 30.493855], [4.428333, 3.711277, 38.249859], [4.312103, 3.932254, 0.234581], [0.204323, 0.21007, 24.399503], [0.255981, 0.111858, 32.155507], [0.307639, 0.013646, 39.911511], [2.470376, 2.517979, 24.438171], [2.522034, 2.419767, 32.194175], [2.573692, 2.321555, 39.950179], [1.683145, 1.008726, 26.573772], [1.734803, 0.910514, 34.329776], [1.786461, 0.812302, 42.08578], [4.425475, 1.577207, 26.358317], [4.477133, 1.478995, 34.114321], [4.528791, 1.380783, 41.870325], [1.114012, 3.737475, 26.404227], [1.16567, 3.639263, 34.160231], [1.217328, 3.541051, 41.916235], [3.856341, 4.305956, 26.188773], [3.907999, 4.207744, 33.944777], [3.959657, 4.109532, 41.700781], [5.283506, 5.202824, 20.607038], [5.335164, 5.104612, 28.363042], [5.386822, 5.0064, 36.119046], [5.43848, 4.908188, 43.87505], [3.069111, 2.796703, 28.324374], [3.120769, 2.698491, 36.080378], [3.172427, 2.600279, 43.836382], [5.474914, -0.024553, 22.50327], [5.526572, -0.122765, 30.259274], [5.57823, -0.220977, 38.015278], [2.743914, 2.706447, 22.50327], [2.795572, 2.608235, 30.259274], [2.84723, 2.510023, 38.015278], [2.731, 2.731, -0.0], [5.500743, -0.073659, 26.381272], [5.552401, -0.171871, 34.137276], [5.604059, -0.270083, 41.89328], [2.769743, 2.657341, 26.381272], [2.821401, 2.559129, 34.137276], [2.873059, 2.460917, 41.89328], [2.765188, -0.062641, 24.398025], [2.816846, -0.160853, 32.154029], [2.868504, -0.259065, 39.910033], [0.150108, 2.525398, 24.444776], [0.201766, 2.427186, 32.20078], [0.253424, 2.328974, 39.956784], [2.72264, 0.013535, 20.608515], [2.774298, -0.084677, 28.364519], [2.825956, -0.182889, 36.120523], [2.877614, -0.281101, 43.876527], [5.389379, 2.789284, 28.317768], [5.441037, 2.691072, 36.073772], [5.492695, 2.59286, 43.829776]]}, "structure_after_relaxing_A": {"symbols": ["O", "O", "O", "O", "O", "O", "O", "O", "O", "O", "O", "O", "O", "O", "O", "O", "O", "O", "O", "O", "O", "O", "O", "O", "O", "O", "O", "O", "O", "O", "O", "O", "O", "Al", "Al", "Al", "Al", "Al", "Al", "Al", "Al", "Al", "Al", "Al", "Bi", "Bi", "Bi", "Bi", "Bi", "Bi", "Bi", "Bi", "Bi", "Bi", "Bi", "O", "O", "O", "O", "O", "O", "O", "O", "O", "O", "O", "O", "O", "O", "O", "O", "O", "O", "O", "O", "O", "O", "O", "O", "O", "O", "O", "O", "O", "O", "O", "O", "O", "O", "O", "O", "O", "O", "O", "Al", "Al", "Al", "Ga", "Ga", "Ga", "Ga", "Ga", "Ga", "Ga", "Ga", "Ga", "Ga", "La", "La", "La", "Bi", "Bi", "Bi", "La", "La", "La", "La", "Bi", "Bi", "Bi"], "cell": [[5.462, 0.0, 0.0], [0.0, 5.462, 0.0], [0.167888, -0.319189, 45.771282]], "positions": [[1.53837, 0.956755, 45.468259], [1.40569, 1.326698, 7.217019], [1.420609, 1.317964, 14.708031], [4.13669, 1.404302, 7.738813], [4.159006, 1.431828, 15.214812], [1.423506, 3.732254, 45.47506], [1.32531, 4.057698, 7.217019], [1.311953, 4.050632, 14.707968], [4.05631, 4.135302, 7.738813], [4.035069, 4.165106, 15.20538], [0.286772, 0.143969, 1.873303], [0.305846, 0.131557, 9.347395], [0.272411, 0.148204, 16.836626], [2.39687, 2.876789, 1.912177], [2.425154, 2.862557, 9.347395], [2.449688, 2.871778, 16.830781], [1.401617, 1.332434, 4.016186], [1.40569, 1.326698, 11.477771], [1.387283, 1.359136, 18.947531], [4.141466, 1.418585, 3.481068], [4.13669, 1.404302, 10.955977], [4.154167, 1.455996, 18.523605], [1.326089, 4.070133, 4.018237], [1.32531, 4.057698, 11.477771], [1.325834, 4.078275, 18.941019], [4.048218, 4.147989, 3.493408], [4.05631, 4.135302, 10.955977], [4.005219, 4.223277, 18.49299], [5.150424, 5.335538, 5.615649], [5.156154, 5.330443, 13.086353], [3.041596, 2.604647, 5.617524], [3.036846, 2.599443, 13.086353], [3.066411, 2.771527, 20.556582], [0.009197, -0.019902, -0.01678], [5.462, 0.0, 7.477916], [5.454704, 0.005392, 14.954017], [2.731, 2.731, 7.477916], [2.744265, 2.731029, 14.95577], [5.455695, 0.0056, 3.753418], [5.462, 0.0, 11.216874], [5.495368, -0.007116, 18.717561], [2.73467, 2.727874, 3.76852], [2.731, 2.731, 11.216874], [2.688003, 2.719118, 18.703357], [2.81995, 5.150108, 1.897991], [2.821268, 5.168728, 9.347395], [2.820501, 5.153833, 16.817244], [5.383314, 2.405374, 1.838938], [5.371732, 2.437728, 9.347395], [5.399937, 2.404136, 16.871862], [2.632865, 0.2724, 5.619162], [2.640732, 0.293272, 13.086353], [0.084269, 3.014097, 5.610149], [0.090268, 3.024272, 13.086353], [-0.013309, 2.918247, 20.638712], [1.133323, 1.538377, 22.266691], [1.214469, 1.406981, 30.024693], [1.264945, 1.309195, 37.779025], [3.905501, 1.097679, 22.62295], [3.969228, 0.998039, 30.280568], [4.040186, 0.908565, 38.073461], [4.175922, 1.415224, 0.175874], [1.542702, 4.311252, 22.361923], [1.621916, 4.218431, 30.237981], [1.68441, 4.120935, 37.950878], [4.331024, 3.907938, 22.713603], [4.376675, 3.809489, 30.493855], [4.436141, 3.699775, 38.234162], [4.012398, 4.219605, 0.253901], [0.245557, 0.180387, 24.385427], [0.255981, 0.111858, 32.155507], [0.356475, -0.031755, 39.890626], [2.438531, 2.574274, 24.420893], [2.522034, 2.419767, 32.194175], [2.538185, 2.356902, 39.945969], [1.678755, 1.006587, 26.559987], [1.734803, 0.910514, 34.329776], [1.765344, 0.810757, 42.084838], [4.408895, 1.55924, 26.325074], [4.477133, 1.478995, 34.114321], [4.494693, 1.329517, 41.722821], [1.105737, 3.731021, 26.431655], [1.16567, 3.639263, 34.160231], [1.267196, 3.569641, 42.049652], [3.852776, 4.301311, 26.184412], [3.907999, 4.207744, 33.944777], [3.986962, 4.063107, 41.651844], [5.203297, 5.318519, 20.598829], [5.328543, 5.106079, 28.363028], [5.386822, 5.0064, 36.119046], [5.300108, 4.946998, 43.856896], [3.068823, 2.788645, 28.319084], [3.120769, 2.698491, 36.080378], [3.237475, 2.526835, 43.825665], [5.451552, -0.004065, 22.477478], [5.526572, -0.122765, 30.259274], [5.590698, -0.241941, 38.010519], [2.767084, 2.710293, 22.475691], [2.795572, 2.608235, 30.259274], [2.839371, 2.51443, 38.016779], [2.672095, 2.676809, -0.021315], [5.498463, -0.082753, 26.373667], [5.552401, -0.171871, 34.137276], [5.587515, -0.276846, 41.886758], [2.760939, 2.657165, 26.371819], [2.821401, 2.559129, 34.137276], [2.896366, 2.431393, 41.889891], [2.751805, -0.074458, 24.393824], [2.816846, -0.160853, 32.154029], [2.874493, -0.263876, 39.921833], [0.133358, 2.508002, 24.440425], [0.201766, 2.427186, 32.20078], [0.2205, 2.281203, 39.900876], [2.724484, 0.050922, 20.551987], [2.771613, -0.083902, 28.359062], [2.825956, -0.182889, 36.120523], [2.859622, -0.358979, 43.854928], [5.388825, 2.792554, 28.321533], [5.441037, 2.691072, 36.073772], [5.599298, 2.592262, 43.803737]]}}, "run_times": ["r²SCAN relaxation of a strained layer in the DFT code, 4 runs (20 atoms): 64 to 85 s each on 16 vCPUs (Intel Xeon).", "r²SCAN bands and permittivity of a strained layer in the DFT code, 2 runs (20 atoms): 39 to 75 s each on 16 vCPUs (AMD EPYC).", "r²SCAN, HSE06, dielectric-dependent hybrid and spin–orbit levels of a strained layer in the DFT code, 2 runs (20 atoms): 132 to 282 s each on 16 vCPUs (Intel Xeon).", "r²SCAN relaxation of the superlattice (120 atoms): 141 s on 16 vCPUs (AMD EPYC)."]}